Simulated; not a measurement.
{"formula": "C15H20BrNO3", "space_group": "P2_1", "property": "band gap", "method": {"name": "HSE06, without phonons or spin–orbit coupling, but for the values that name the coupling", "program": "dft", "known_error": "In our tests on crystals of molecules or rare-gas atoms, HSE06's gap was 2 to 4.6 eV narrower than our G₀W₀'s and 3.8 narrower than one measured band gap, though 0.3 above one edge of absorption."}, "notes": ["Coordinates of k are in the reciprocal axes of the conventional cell."], "values": {"band_gap_eV": 4.61, "gap_type": "indirect, but nearly direct", "valence_top_at": "zone-boundary point k = (0, 0, 0.5)", "conduction_bottom_at": "zone-boundary point k = (0.5, 0, −0.5)", "least_direct_gap_eV": 4.64, "least_direct_gap_at": "zone-boundary point k = (0.5, 0, 0)", "band_gap_with_spin_orbit_eV": 4.61}, "structure": {"cell": {"a": 8.252, "b": 10.349, "c": 8.891, "beta": 107.94}, "sites": [["C", "2a", 0.0041, -0.0004, 0.2474], ["C", "2a", 0.0539, 0.4373, 0.9143], ["C", "2a", 0.0474, 0.5879, 0.3491], ["C", "2a", 0.0578, 0.8708, 0.6355], ["C", "2a", 0.0856, 1, 0.6778], ["C", "2a", 0.1082, 0.3299, 0.4378], ["C", "2a", 0.1947, 0.0256, 0.3006], ["C", "2a", 0.2121, 0.5462, 0.4269], ["C", "2a", 0.2219, 0.8572, 0.1088], ["C", "2a", 0.2432, 0.4173, 0.473], ["C", "2a", 0.298, 0.3545, 0.1016], ["C", "2a", 0.2931, 0.9059, 0.2797], ["C", "2a", 0.3124, 0.7392, 0.0754], ["C", "2a", 0.4212, 0.3681, 0.5444], ["C", "2a", 0.4654, 0.5355, 0.7535], ["H", "2a", 0.0297, 0.4335, 0.6712], ["H", "2a", 0.0228, 0.6866, 0.3078], ["H", "2a", 0.0419, 0.5042, 1.0076], ["H", "2a", 0.0665, 0.5895, 0.7555], ["H", "2a", 0.1638, 0.8041, 0.6566], ["H", "2a", 0.1334, 0.2296, 0.4716], ["H", "2a", 0.2238, 0.277, 0.1316], ["H", "2a", 0.2229, 0.105, 0.2314], ["H", "2a", 0.24, 0.056, 0.424], ["H", "2a", 0.2282, 0.9352, 0.0267], ["H", "2a", 0.254, 0.7063, 0.9541], ["H", "2a", 0.3096, 0.434, 0.1854], ["H", "2a", 0.2752, 0.8285, 0.3566], ["H", "2a", 0.3169, 0.6145, 0.4495], ["H", "2a", 0.3065, 0.6605, 0.1556], ["H", "2a", 0.3321, 0.5207, 0.7424], ["H", "2a", 0.4246, 0.3195, 0.1094], ["H", "2a", 0.446, 0.7621, 0.092], ["H", "2a", 0.4845, 0.6309, 0.7091], ["H", "2a", 0.4641, 0.0301, 0.1209], ["O", "2a", 0.0468, 0.8253, 0.0822], ["O", "2a", 0.2212, 0.3976, 0.9437], ["O", "2a", 0.4685, 0.2738, 0.4836], ["N", "2a", 0.4757, 0.9326, 0.3294], ["Br", "2a", 0.3119, 0.0608, 0.7702]], "relaxed_in": "r²SCAN+rVV10", "starting_structure": "a measured one from the Crystallography Open Database"}, "ground_state": {"method": "r²SCAN+rVV10", "program": "dft", "energy_above_hull_meV_per_atom": 202, "band_gap_eV": 3.61, "magnetic_order": "none"}, "notes_on_the_results": {"notes": ["Spin–orbit coupling doesn't change the gap in r²SCAN on this structure, and so is taken not to change HSE06's.", "The remaining notes are on the crystal's structure and ground state.", "Its volume ends 8% smaller than in the measured structure from which it began. The calculation leaves out thermal and zero-point expansion."]}, "run_times": {"this_property": ["HSE06 single point with band energies (80 atoms, 8 k-points, bands at 4 k-points): 85 s on 32 vCPUs (Intel Xeon).", "r²SCAN single point, 2 runs (80 atoms): 23 s (60 k-points) and 26 s (16 k-points) on 16 vCPUs.", "r²SCAN single point with band energies, 2 runs (80 atoms, 16 k-points): 34 s (bands at 63 k-points) and 55 s (bands at 35 k-points) on 16 vCPUs.", "r²SCAN+SOC single point with band energies (80 atoms, 16 k-points, with a search for the band edges over many further k-points): 3.4 min on 16 vCPUs (AMD EPYC).", "Together these used 2.3 vCPU-hours.", "Of these, the runs added for a study of the band edges with spin–orbit coupling (methods run: r²SCAN, r²SCAN+SOC) used 91 vCPU-minutes.", "A calculation may also rest on runs that weren't added for it."]}}